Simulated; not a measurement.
{"formula": "BeSe", "space_group": "F-43m", "property": "point defect", "of": {"defect": "F on Se's site"}, "method": {"name": "DD-RSH-CAM supercell at one k-point, with the atoms held where r²SCAN left them after a search in PBEsol, and corrected for its size", "program": "VASP 6.6.1, with our DFT code for the band gap and the permittivities, and pydefect 0.10.1 for the correction", "known_error": "Seventeen donors' levels were 0.19 eV from measured ones on average, but the six deeper than 0.1 eV were 0.4 off and the worst 1.7."}, "notes": ["Only the nearest neighbours are listed, so longer bonds may be left out.", "The remaining notes are on the crystal's structure and ground state.", "The gap in r²SCAN is typically 20 to 30% too narrow, by our tests."], "caution": "Some of these results are doubtful; see the notes after them.", "values": {"host_band_gap_eV": 3.96, "stable_charges": [1, 0, -1], "transition_levels": [{"charges": "+1/0", "above_valence_band_eV": 3.18, "below_conduction_band_eV": 0.78}, {"charges": "0/-1", "above_valence_band_eV": 3.38, "below_conduction_band_eV": 0.58}]}, "structure": {"cell": {"a": 5.162}, "sites": [["Be", "4a", 0, 0, 0], ["Se", "4c", 0.25, 0.25, 0.25]], "relaxed_in": "r²SCAN", "starting_structure": "a calculated one from the Materials Project"}, "ground_state": {"method": "r²SCAN", "program": "our DFT code", "energy_above_hull_meV_per_atom": 0, "magnetic_order": "none"}, "notes_on_the_results": {"notes": ["Charges from +1 to −3 were calculated, in a supercell of 54 atoms whose images lie 11.0 Å apart. There, at one mean-value k-point, away from Γ, VASP relaxed 18 defect structures with PBEsol, and then, with r²SCAN, the best at each charge that the defect held. A relaxation stops, often at its first step in the second functional, once it is predicted to gain under 4 meV more in the first or 8 meV in the second, and that gain is counted. One that runs out of steps may have up to 50 meV left. The size correction (after Kumagai and Oba) uses a static permittivity of 7.5.", "VASP then ran DD-RSH-CAM on six of the defect's structures and on the perfect cell, with the atoms held. Those are the states that were stable in r²SCAN or might become so, and the hybrid hasn't tested any other charge. The valence-band top is the perfect cell's highest level, moved by r²SCAN's step from its k-point to the true top, and the gap of 4.0 eV is DD-RSH-CAM's by our DFT code. DD-RSH-CAM's share of exact exchange falls from 100% at short range to 18% at long range, which is the inverse of the crystal's electronic permittivity, and is half way between at 0.4 Å.", "As the Fermi level rises through the gap, the defect's charge goes from +1 to 0, then −1. (+1/0) lies 3.18 eV above the valence-band top and 0.78 eV below the conduction-band bottom. (0/−1) lies 3.38 eV above the valence-band top and 0.58 eV below the conduction-band bottom.", "Counting from the valence-band top, the study from r²SCAN's energies, in HSE06's gap of 3.5 eV, has (+1/0) at 2.55 eV; (0/−1) unsettled at 3.17 eV. That puts (+1/0) 0.94 eV below HSE06's conduction-band bottom. That study's energy at a charge of 0 isn't plain r²SCAN's, whose self-interaction tends to spread a carrier. The trapped electron's energy is taken from its orbital, as calculated in the same structure without that carrier. Not all of that study's levels are settled.", "At a charge of +1, it has 2 Be at 1.64 Å, where Se had 4 Be at 2.24 Å, and lies 0.7 Å off the site. At a charge of 0, with one unpaired electron and 61% of the atoms' spin on two Be, it has 2 Be at 1.62 Å, where Se had 4 Be at 2.24 Å, and lies 0.9 Å off the site. At a charge of −1, it has 2 Be at 1.59 Å, where Se had 4 Be at 2.24 Å, and lies 1.1 Å off the site, and 2 Be atoms have moved 0.6 to 0.8 Å off their sites.", "With self-interaction taken out, the study in r²SCAN traps an electron 0.94 eV from the conduction-band bottom, at a charge of 0. Methods can differ by half an eV or more on such a carrier, even on one structure.", "The charge 0 is stable by only 0.10 eV, which is within this method's error, so it may not be stable at all."]}, "run_times": {"this_property": ["Our DFT code, r²SCAN DFPT permittivity and Born charges with their ground state (2 atoms, 7×7×7 k-mesh, 7×7×7 k-mesh for the density and further k-points of its own for the field's response): 6 s on 4 vCPUs (Intel Xeon 6975P-C).", "Our DFT code, RPA@r²SCAN dielectric matrix at one q-point with its ground state (2 atoms, 16 k-points, 309 empty bands, 150 eV screening cutoff): 3 s on 4 vCPUs (Intel Xeon).", "Our DFT code, DD-RSH-CAM single point (2 atoms, 5×5×5 k-mesh): 3 s on 16 vCPUs (AMD EPYC).", "Our DFT code, DD-RSH-CAM's screened stand-in single point with band energies (2 atoms, 5×5×5 k-mesh, bands at 2 k-points): 6 s on 16 vCPUs (AMD EPYC).", "Our DFT code, r²SCAN single point (2 atoms, 7×7×7 k-mesh): 6 s on 4 vCPUs (Intel Xeon).", "Our DFT code, HSE06 single point with band energies (2 atoms, 5×5×5 k-mesh, bands at 2 k-points): 7 s on 16 vCPUs (Intel Xeon).", "Our DFT code, r²SCAN single point with band energies (2 atoms, 8×8×8 k-mesh, bands at 4 k-points): 5 s on 4 vCPUs (Intel Xeon).", "Our DFT code, r²SCAN DFPT Γ-point phonons, permittivity and Born charges with their ground state (2 atoms, 7×7×7 k-mesh, 7×7×7 k-mesh for the density and further k-points of its own for the field's response): 4 s on 4 vCPUs (AMD EPYC).", "pydefect, finite-size charge corrections, 27 runs: 1 to 3 s each on 4 vCPUs, summing to 57 s.", "Its runs, timed or not, include those on the perfect crystal, and the semilocal search for the defect's structures."]}}